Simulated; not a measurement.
{"formula": "V4WMo", "space_group": "F-43m", "property": "electric field gradients and quadrupole couplings", "method": {"name": "r²SCAN", "program": "dft", "known_error": "In our tests on 74 crystals, 83 quadrupole couplings of various elements lay typically 10% from the measured ones, and within 25% four times in five, though small ones can be far off."}, "notes": ["The gradients are for atoms at rest. Vzz is the tensor's principal value of largest size. A coupling is the size of eQVzz/h, for the isotope's tabulated quadrupole moment Q (Stone, IAEA, INDC(NDS)-0833, 2021).", "Spin–orbit coupling is left out, which can move the gradients at and beside W. In our tests it moved some heavy elements' by next to nothing, and Bi's in Bi₂Se₃ by over half."], "values": {"sites": {"V": {"Vzz_1e21_V_per_m2": 1.4, "asymmetry": 0.0, "Vzz_axis": "along ⟨111⟩", "isotope": "51V", "quadrupole_coupling_size_MHz": 1.75, "highest_NQR_line_MHz": 0.376}, "W": {"Vzz_1e21_V_per_m2": 0.0}, "Mo": {"Vzz_1e21_V_per_m2": 0.0}}}, "structure": {"cell": {"a": 6.969}, "sites": [["V", "16e", 0.625, 0.625, 0.625], ["W", "4a", 0, 0, 0], ["Mo", "4c", 0.25, 0.25, 0.25]], "relaxed_in": "r²SCAN", "starting_structure": "a calculated one from the Alexandria database"}, "ground_state": {"method": "r²SCAN", "program": "dft", "energy_above_hull_meV_per_atom": 62, "magnetic_order": "none"}, "notes_on_the_results": {"notes": ["Among the atoms of V, Vzz lies along 4 different directions.", "By Löwdin's projections, V's d orbitals hold 4.03 electrons, and dxy + dx²−y² − (dxz + dyz)/2 − dz² is −0.23, with z along the axis of Vzz. These counts move charge from anions to cations, so they compare only between sites with like neighbours, and to about 0.03 electron. A positive imbalance makes Vzz more positive, but uneven p orbitals, which aren't counted, often outweigh it."]}, "run_times": {"this_property": ["r²SCAN single point with electric field gradients, 2 runs (6 atoms): 15 s (13×13×13 k-mesh) and 24 s (17×17×17 k-mesh) on 4 vCPUs (AMD EPYC).", "r²SCAN single point (6 atoms, 1,024 k-points): 11 s on 4 vCPUs (AMD EPYC).", "Together these used 3.3 vCPU-minutes."]}}